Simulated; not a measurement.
{"formula": "AgIn2F7", "space_group": "R-3m", "property": "refractive index and optical absorption", "method": {"name": "r²SCAN by independent particles, moved to HSE06's gap, without excitons, local fields, phonons or spin–orbit coupling", "program": "dft", "known_error": "In our tests on 54 crystals with direct gaps over 1.2 eV, it missed the refractive index measured below the gap by 3% on average, while Abbe numbers were about a quarter too high, and absorption near the edge was often only half the measured."}, "notes": ["The onsets share the error of HSE06's gap. In our tests on 80 compounds of Cu or Ag, HSE06 missed the measured gap by 0.35 eV on average, and was usually too narrow.", "The remaining notes are on the crystal's structure and ground state.", "r²SCAN puts Cu's and Ag's filled d levels too high, so such a compound's gap is typically 1 to 2 eV too narrow, and can close."], "caution": "Some of these results are doubtful; see the notes after them.", "structure": {"cell": {"a": 3.807, "c": 31.764}, "sites": [["Ag", "3a", 0, 0, 0], ["In", "6c", 0, 0, 0.435], ["F", "3b", 0, 0, 0.5], ["F", "6c", 0, 0, 0.0862], ["F", "6c", 0, 0, 0.2164], ["F", "6c", 0, 0, 0.3705]], "relaxed_in": "r²SCAN", "starting_structure": "a calculated one from the Alexandria database"}, "values": {"refractive_index_at_long_wavelengths": 1.59, "electronic_permittivity": 2.52, "refractive_index_at_589_nm": 1.6, "refractive_index_at_589_nm_by_polarisation": {"across c": 1.6, "along c": 1.61}, "birefringence_at_long_wavelengths": 0.008, "birefringence_at_589_nm": 0.008, "abbe_number": null, "onset_of_direct_absorption_at_1_per_μm_eV": 3.74, "onset_above_band_gap_eV": 1.02, "onset_of_direct_absorption_at_10_per_μm_eV": 6.39, "direct_absorption_at_589_nm_per_μm": 0, "efficiency_of_an_ideal_solar_cell_0.5_μm_thick_by_direct_absorption_percent": 2.4}, "ground_state": {"method": "r²SCAN", "program": "dft", "energy_above_hull_meV_per_atom": 52, "magnetic_order": "none"}, "notes_on_the_results": {"notes": ["Every transition is moved up by 1.45 eV, which makes the least direct gap 2.72 eV, as in HSE06. That is also its band gap.", "The transition across r²SCAN's least direct gap, at Γ, is forbidden or nearly so: its Kane energy 2|p|²/m is under 0.01 eV. No transition at that point up to 3.0 eV higher has a mean Kane energy of 1 eV.", "Direct absorption that is under 1 per μm, but can still matter in a thick piece, begins at the least direct gap of 2.72 eV.", "Some polarisation reaches 1 per μm at 3.36 eV, but from 3.44 to 3.72 eV none does, and only at 3.76 eV do they all. By axis, it is first reached at 3.36 eV across c and 3.76 eV along c. In between, the strongest absorption falls back to 0.92 per μm, at 3.59 eV.", "Up to 10 eV, the mean ε₂, smoothed by 0.1 eV, has a peak of 1.3 at 9.2 eV.", "The mean index rises by 0.0156 from 656 to 486 nm, for an Abbe number of 38.7, which doesn't count, since the crystal absorbs at or near those wavelengths.", "Sunlight (AM1.5G) offers 3.8 mA/cm² above the band gap of 2.72 eV, of which a film 500 nm thick on a mirror, with no reflection at its front, absorbs 1.1. With only the radiative loss of a perfect absorber with that gap, a film's efficiency would be 2.4%. That is as uncertain as the absorption near the edge.", "The shift exceeds the gap that it corrects, so the strength of the absorption near the edge is uncertain.", "Spin–orbit coupling, which is left out, narrows the least direct gap by 0.12 eV, and may move the onsets by as much.", "A weaker band lies below the main absorption, and the onset at 1 per μm may be either's."]}, "run_times": {"this_property": ["HSE06 single point with band energies (10 atoms, 98 k-points, bands at 3 k-points): 20 s on 16 vCPUs (AMD EPYC).", "r²SCAN single point with independent-particle optics (10 atoms, 128 k-points, 77 bands, k·p interpolation between the k-points): 23 s on 4 vCPUs (AMD EPYC).", "r²SCAN single point with independent-particle optics (10 atoms, 128 k-points, 1 k-point for the optics, 14 empty bands): 8 s on 4 vCPUs (AMD EPYC).", "Together these used 7.4 vCPU-minutes."]}}